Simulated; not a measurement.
{"formula": "CaPd12B4", "space_group": "Im-3", "property": "relaxed structure and formation energy", "method": {"name": "r²SCAN", "program": "dft", "known_error": "On alloys and other crystals with few anions or none in our tests, it missed measured formation enthalpies by 0.05 eV per atom and volumes by 1.5% on average. Its competing phases and elements may have used any of our builds. Put on one zero, their energies agreed within 0.13 meV per atom in nine of ten, but about one magnetic run in fifty ended in another state."}, "notes": ["A learned potential took the relaxation's first steps, and DFT finished it. No distortion of lower symmetry was looked for, except any that an order of spins or orbitals brings, so the crystal may be unstable against one.", "The hull is built from a list of measured and predicted phases of these elements, in the same method. Most of those were relaxed by a learned potential and then loosely by DFT, which in a few left the potential's cell as it was.", "In our tests the cohesive energies of 22 transition metals missed by 0.4 eV per atom on average, and a compound carries its elements' errors in proportion.", "The states at the Fermi level are averaged over about 0.1 eV.", "The formation energy is relative to fcc Ca, fcc Pd (ferromagnetic in r²SCAN, unlike the real metal; the moments lower that metal by about 10 meV per Pd atom) and α-rhombohedral B.", "Our list of phases has no other structure of this formula, so none was compared."], "structure": {"cell": {"a": 7.837}, "sites": [["Ca", "2a", 0, 0, 0], ["Pd", "24g", 0, 0.1811, 0.3226], ["B", "8c", 0.25, 0.25, 0.25]], "relaxed_in": "r²SCAN", "before_relaxation": {"source": "a calculated one from the Alexandria database", "space_group": "Im-3", "cell": {"a": 7.907}, "sites": [["Ca", "2a", 0, 0, 0], ["Pd", "24g", 0, 0.181, 0.322], ["B", "8c", 0.25, 0.25, 0.25]]}}, "values": {"formation_energy_eV_per_atom": -0.315, "energy_above_hull_meV_per_atom": 68, "cohesive_energy_eV_per_atom": 4.79, "band_gap_eV": 0.0, "states_at_fermi_level_per_eV_per_atom": 0.31, "unenhanced_sommerfeld_coefficient_mJ_per_K2_per_mol_of_atoms": 0.73, "density_g_per_cm3": 9.39, "volume_Å3_per_atom": 14.16, "magnetic_order": "none", "dimensions_of_bonding": 3, "is_polar": false, "nearest_neighbours_Å": {"Pd–B": 2.11, "Ca–Pd": 2.9}, "neighbours": {"Ca": "12 Pd at 2.90 Å [icosahedron]", "Pd": "2 B at 2.11 Å (136° apart), 6 Pd (1 at 2.78, 1 at 2.84 and 4 at 2.86 Å) and 1 Ca at 2.90 Å", "B": "6 Pd at 2.11 Å [BPd₆ octahedron, angles 85 to 95°]"}, "lowest_mixture_of_other_formulas": [{"formula": "Pd3B", "space_group": "Pnma", "share_of_atoms": 0.471, "formation_energy_eV_per_atom": -0.266, "structure_is_from": "the Materials Project"}, {"formula": "Pd2B", "space_group": "Pnnm", "share_of_atoms": 0.265, "formation_energy_eV_per_atom": -0.277, "structure_is_from": "the Materials Project"}, {"formula": "Ca2Pd6B", "space_group": "Fm-3m", "share_of_atoms": 0.265, "formation_energy_eV_per_atom": -0.699, "structure_is_from": "Alexandria"}], "energy_above_that_mixture_meV_per_atom": 68}, "notes_on_the_results": {"notes": ["No lower state came from starting with parallel spins."]}, "run_times": {"relaxation_and_ground_state": ["The learned potential PET-MAD, first guess at the structure, which DFT may not use (17 atoms): 18 s on 4 vCPUs (AMD EPYC).", "r²SCAN single point, 5 runs (17 atoms): from 8 s (6×6×6 k-mesh, light settings) to 27 s (32 k-points, spin-polarised) on 4 vCPUs (Intel Xeon), summing to 87 s.", "r²SCAN relaxation (17 atoms, 6×6×6 k-mesh, 5 steps): 15 s on 16 vCPUs (Intel Xeon).", "r²SCAN single point with band energies (17 atoms, 6×6×6 k-mesh, bands at 57 k-points): 13 s on 16 vCPUs (Intel Xeon).", "Together these used 14 vCPU-minutes."]}}